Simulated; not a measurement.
{"formula": "CsBaPaO4", "space_group": "I4mm", "property": "spin–orbit splittings at the band edges", "method": {"name": "r²SCAN with spin–orbit coupling", "program": "dft", "known_error": "In our tests on 11 semiconductors with no atom heavier than tellurium, r²SCAN's split-off energies were typically 5% under the measured ones (in Carrier and Wei, arXiv:cond-mat/0403409), while its gaps are usually too narrow, and its spin splittings have had only one test against measurement (Sakano et al., arXiv:1205.3005)."}, "notes": ["The bands, and so the gap, were made self-consistent with spin–orbit coupling, with no atom moved.", "Coordinates of k are in the reciprocal axes of the conventional cell.", "The remaining notes are on the crystal's structure and ground state.", "Few compounds of Pa have been made, so a missing competing phase is likelier than usual.", "Where empty 5f levels set the gap, that in r²SCAN can be far narrower than a hybrid functional's, and we haven't tested it against measurement.", "With spin–orbit coupling a gap in r²SCAN is usually too narrow, so it needn't be nearer the real one than the gap without."], "structure": {"cell": {"a": 4.473, "c": 13.9}, "sites": [["Cs", "2a", 0, 0, 0], ["Ba", "2a", 0, 0, 0.3002], ["Pa", "2a", 0, 0, 0.65], ["O", "2a", 0, 0, 0.5], ["O", "2a", 0, 0, 0.7994], ["O", "4b", 0, 0.5, 0.1669]], "relaxed_in": "r²SCAN", "starting_structure": "a calculated one from the Alexandria database"}, "values": {"r²SCAN_gap_without_the_coupling_eV": 3.53, "r²SCAN_gap_with_the_coupling_eV": 3.13, "valence_top_at": "near k = (0.06, 0.06, 0.99)", "conduction_bottom_at": "near k = (0.36, 0.36, 1)", "valence_split_off_energy_eV": 1.15, "valence_spin_splitting_meV": 83, "valence_spin_splitting_coefficient_α_eV_Å": 0.4, "conduction_spin_splitting_meV": 61}, "ground_state": {"method": "r²SCAN", "program": "dft", "energy_above_hull_meV_per_atom": 39, "magnetic_order": "none"}, "notes_on_the_results": {"notes": ["Without the coupling, the valence edge at the zone-boundary point k = (0, 0, 1) has three levels within 276 meV. With it, the second pair of levels there lies 184 meV lower than the first, and the third 1.26 eV lower. That fits one threefold level which the crystal field has split, with a split-off energy of 1.15 eV, though the levels' orbitals weren't examined.", "Without the coupling, the conduction edge isn't a threefold level that lies clear of the other bands, so it gets no split-off energy.", "Spins at the valence edge: the band's two branches lie 83 meV apart. The edge lies 0.114 Å⁻¹ from the zone-boundary point k = (0, 0, 1), where time reversal makes them meet, and 24 meV higher than the band there. Near that point they part by 2αk, with a linear coefficient α of 0.40 eV Å across [0 0 1] and next to nothing along it. The spins circle round the point at right angles to k, in Rashba's pattern. Their component along any one axis makes up at most 50% of their squared length, with each direction of k weighted by its splitting squared. Rashba's pattern makes up 100% of the spins' squared length, with the same weights.", "Spins at the conduction edge: the band's two branches lie 61 meV apart. The edge is a valley away from the k-points at which time reversal makes them meet, so it has no linear coefficient. Of such points the band comes nearest to the edge at the zone-boundary point k = (0.5, 0.5, 0), 19 meV higher, near which its branches part by 2αk, with α of 0.15 eV Å along [1 −1 0], 0.12 along [1 1 0], and next to nothing at right angles to both."]}, "run_times": {"this_property": ["r²SCAN+SOC single point with band energies (7 atoms, 75 k-points, with a search for the band edges over many further k-points): 18 s on 16 vCPUs (Intel Xeon)."]}}